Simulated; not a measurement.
{"formula": "GdRh3C", "space_group": "Pm-3m", "property": "a calculation that gave no result", "of": {"calculation": "a metal's optical spectrum", "settings": {"wavelength": 633, "thickness": 10, "windows": true}}, "method": {"name": "a metal's optical spectrum, for the crystal as relaxed in r²SCAN", "program": "dft"}, "notes": ["The remaining notes are on the crystal's structure and ground state.", "r²SCAN can choose the wrong magnetic order in a metal."], "caution": "The crystal's structure or ground state is in some doubt; see the notes after the results.", "structure": {"cell": {"a": 4.166}, "sites": [["Gd", "1a", 0, 0, 0], ["Rh", "3c", 0, 0.5, 0.5], ["C", "1b", 0.5, 0.5, 0.5]], "relaxed_in": "r²SCAN", "starting_structure": "a calculated one from the Materials Project"}, "ground_state": {"method": "r²SCAN", "program": "dft", "energy_above_hull_meV_per_atom": 7, "magnetic_order": "antiferromagnetic", "kind_of_order_is_decided_in_this_method": false}, "notes_on_the_results": {"notes": ["The electrons settled in another state when the spectrum was calculated.", "The remaining notes are on the crystal's structure and ground state.", "The magnetic order is undecided, since the lowest states are too close to rank with confidence."]}, "run_times": {"this_calculation": ["r²SCAN single point with independent-particle optics (10 atoms, 9×9×9 k-mesh, 99 empty bands, spin-polarised): 22 min on 4 vCPUs (AMD EPYC)."]}}